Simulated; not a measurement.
{"formula": "TlSrNpBr6", "space_group": "P-31c", "property": "magnetic ground state among collinear orders", "method": {"name": "r²SCAN+U (U = 1 eV on Np)", "program": "dft", "known_error": "Our tests don't give its error for the magnetic order of a compound of Np or Pu, and it can choose the wrong order, or give one to a crystal that really has none."}, "notes": ["The moments are spins alone, and a site's is that within a sphere whose radius is about 0.4 of its atom's shortest bond.", "The values with spin–orbit coupling rest on a further run, with no atom moved and the spins started along c. All the others leave it out. A small change in an actinide's spin doesn't show that the coupling matters little.", "The moments on neptunium are the spins alone, without the orbital moment, which opposes the spin and is usually as large or larger. The real moments on neptunium, and their order, may be quite different, or they may vanish.", "This is the lowest state found from six collinear starts.", "With spin–orbit coupling a gap in r²SCAN+U is usually too narrow, so it needn't be nearer the real one than the gap without."], "caution": "Some of these results are doubtful; see the notes after them.", "values": {"magnetic_order": "ferromagnetic", "kind_of_order_is_decided_in_this_method": false, "net_moment_μB_per_formula_unit": 4.0, "magnetisation_T": 0.13, "site_moments_μB": {"Np": 3.78}, "with_spin_orbit": {"sizes_of_spin_moments_μB": {"Np": 3.65}, "net_spin_moment_μB_per_formula_unit": 3.88}, "without_it_on_the_same_k_points": {"sizes_of_spin_moments_μB": {"Np": 3.78}, "net_spin_moment_μB_per_formula_unit": 4.0}}, "structure": {"cell": {"a": 7.811, "c": 13.683}, "sites": [["Tl", "2b", 0, 0, 0], ["Sr", "2c", "1/3", "2/3", 0.25], ["Np", "2d", "2/3", "1/3", 0.25], ["Br", "12i", 0.0129, 0.3682, 0.6309]], "relaxed_in": "r²SCAN+U (U = 1 eV on Np)", "starting_structure": "a calculated one from the Alexandria database"}, "ground_state": {"method": "r²SCAN+U", "program": "dft", "energy_above_hull_meV_per_atom": 46}, "notes_on_the_results": {"notes": ["The magnetic order is undecided, since the lowest states are too close to rank with confidence. One of them has opposed spins and no net moment, and the values are for another. The spins lie 7.8 Å or more apart and hardly couple, so they would be paramagnetic at all but the lowest temperatures.", "The electrons with a U may settle in several states, and this is the lowest that a search found in this cell."]}}